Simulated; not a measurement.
{"property": "core-level binding energies and their shifts (XPS)", "surface": "dried amorphous SiO₂, with strained, exposed Si and 1.4 free OH per nm²", "species": "H2O (water), adsorbed whole. Its O is bonded to 1 Si of the surface. It donates 1 hydrogen bond.", "structure_from": "r²SCAN+rVV10 in our DFT code relaxed it, after a search with a learned potential. It's the lowest structure found in which the adsorbate stays whole, but the search also met a lower product of a reaction.", "series": ["Core levels after adsorption of the hydrides of C, N, O and F on dried amorphous SiO₂, with strained, exposed Si and 1.4 free OH per nm², changing the element", "Core levels after adsorption of water and the alcohols, ROH, on dried amorphous SiO₂, with strained, exposed Si and 1.4 free OH per nm², changing the group R", "Core levels after adsorption of OHx on dried amorphous SiO₂, with strained, exposed Si and 1.4 free OH per nm², changing the number of H", "Core levels after adsorption of oxidants on dried amorphous SiO₂, with strained, exposed Si and 1.4 free OH per nm², changing the oxidant", "Core levels after adsorption of H2O on amorphous SiO₂, changing how the surface is ended"], "slab": "The slab was cut from a glass that the learned potential PET-MAD-S 1.6 quenched from the melt, and that r²SCAN+rVV10 relaxed to zero stress. Its lower part is held, and the cut bonds there are capped with H or OH. That potential chose which silanols to condense, and annealed the top, and r²SCAN+rVV10 then chose among several forms. Here its cell has 59 O, 29 Si and 10 H in all, on 1.45 nm², which makes 0.69 of the added species per nm². This is one patch of 1.5 nm² of one glass, whose sites differ from each other and from other patches'. It has strained small rings, and hollows about 5 Å deep. Its two silanols are a vicinal pair, with no hydrogen bond. One top Si is strongly flattened, and may be unusually reactive. The clean face is metastable, as a rearranged form of a slab of 95 atoms lies about 2.4 eV lower in r²SCAN+rVV10.", "definition": "A binding energy is the energy that takes one electron out of that atom's core shell, with the other electrons relaxed and the nuclei held, as in the main line of an X-ray photoelectron spectrum (XPS). It counts from the clean face's vacuum level, with the substrate's own lines held where they are on the clean face, as spectra are aligned in practice. A measured spectrum counts from the sample's Fermi level, and so lies several eV lower, so it's the distances between the lines here, the substrate's included, that compare with one. A shift is this line less the other, so that a positive one is a higher binding energy. Its initial-state part is the change in the depth of the shell's Kohn–Sham level without a hole, and its final-state part is the rest, which is negative where the hole is better screened. Satellites, multiplets and vibrations are left out.", "method": "Plane-wave PAW DFT in VASP 6.6.1, in r²SCAN, HSE06 and PBEsol, all on that one structure, with a cutoff of 450 eV, real-space projectors, Gaussian smearing of 0.05 eV, the Γ point, and the Coulomb kernel cut off across the vacuum. The PAW files are O, Si_GW and H. Each energy is the difference of two self-consistent total energies, with and without the hole (ΔSCF). The hole is spherical and has no spin, and the rest of the core is frozen. The runs have no spin. The electron leaves the slab. Our own classical correction turns the thin slab, with a hole in every cell, into a thick solid with one hole. It treats the hole as a charge in a layered dielectric (after Komsa and Pasquarello, Phys. Rev. Lett. 110, 095505, 2013), whose permittivity is the slab's own answer to a field in r²SCAN. With a hole the bands' fillings are held, with few or no empty bands, so VASP's warnings of too few bands and of their order are expected. The energy is minimised until a step gains under 3 meV, or for at most 16 steps (twice, if those still gain over 30), in PBEsol from the ground state's orbitals, and then in each other functional from the last one's. That aims at the state which grows out of the ground state, though where the hole pulls an empty level down, electrons can drift into it. Charges are Bader's, from critic2, and count the hole's own. They're only a rough guide to a shift, since a hole makes its atom's basin swell, and the border between two atoms of one element moves easily. So a species' gain of Bader electrons overstates what the hole draws from the slab, most of all where its atom is bonded to the surface. A bond here is a distance within about 0.4 Å of the sum of two covalent radii.", "scale": "The calculation gives only differences, so each functional is made to match one measured line of each element, which no shift depends on: O 1s at 539.9 eV in H2O gas (as given by Ozaki et al., 2016); Si 2p3/2 at 107.1 eV in SiH4 gas (our estimate from the 107.3 eV that Ozaki et al., 2016 give for Si 2p, which we take for the doublet's centre).", "known_errors": "Our lab check was on OH, water and small molecules on oxides, half of them on TiO₂. r²SCAN missed 14 measured shifts between two lines of one element in one sample by 0.30 eV on average, or 11% of their mean size (HSE06 by 0.31 eV and PBEsol by 0.29 eV), and by 1.1 at most, and had the right sign in 14 of the 14 of 0.2 eV or more. It missed 4 distances between lines of unlike elements by 0.34 eV on average, or 0.16% (HSE06 by 0.26 eV and PBEsol by 0.53 eV), and by 0.5 at most. That met our own marks. It had no case like this one, with such a species on this sort of substrate, so these values' errors may be larger. On the molecules by which we chose the PAW files, r²SCAN's shifts differed on average from those of all-electron PySCF, whose whole core relaxes, by 0.03 eV for O (2%; 8 molecules; 0.05 eV in the final-state part alone) and 0.18 eV for Si (7%; 6 molecules; 0.11 eV in the final-state part alone). In tests on a few insulators and semiconductors, a line moved by 0.03 eV on average and 0.16 at most with the holes twice as far apart, at the same coverage (21 holes, in PBEsol); by 0.03 eV on average and 0.10 at most with a thicker slab (9 holes, in PBEsol); by 0.01 eV on average and 0.08 at most with a finer k-mesh (15 holes, in PBEsol); by 0.03 eV on average and 0.13 at most with a cutoff of 600 eV and exact projectors (9 holes, in r²SCAN). Between our thin slabs of one compound, the distance of the substrate's own lines from each other varies by up to about 0.4 eV (0.7 in SrTiO₃). No shift of a surface species from a free molecule was checked against measurements, and such a one also has the error of the face's vacuum level. The lines are for this coverage, and include the field of the species in the other cells. In three PBEsol tests outside metals, a quarter of the coverage moved a line by 0.14 to 0.37 eV, or 14 to 27% of the species' change to the vacuum level. A line also depends on its structure: bonds 0.02 Å shorter moved one molecule's Hf 4f by 0.22 eV.", "substrate": {"about": "Its own lines are of a hole on one atom near the clean slab's middle, which is only 5 Å under its outermost atoms, moved by their initial-state shifts to the mean of that element's atoms there.", "binding_energy_eV": {"Si 2p3/2": {"r²SCAN": 108.81, "HSE06": 108.85, "PBEsol": 108.57}, "O 1s": {"r²SCAN": 538.17, "HSE06": 538.16, "PBEsol": 538.18}}, "standard_deviation_of_those_atoms'_levels_in_r²SCAN_eV": {"Si": 0.18, "O": 0.16}, "electronic_permittivity_in_the_slab's_middle_in_r²SCAN": 2.3, "change_of_the_vacuum_level_from_the_clean_face's_in_r²SCAN_eV": -0.46}, "lines": [{"line": "O 1s", "atom": "O1", "which_is": "O in H2O, bonded to 2 H, and to Si of the surface", "atoms_like_it_with_itself": 1, "bond_lengths_ang": {"H": [0.97, 1.01], "surface Si": [1.81]}, "hydrogen_bonds": ["donated to O, 1.65 Å from the H"], "height_over_the_clean_face's_outermost_heavy_atom_ang": 0.2, "binding_energy_eV": {"r²SCAN": 541.67, "HSE06": 541.68, "PBEsol": 541.53}, "shifts": [{"from": "the substrate's own line", "eV": {"r²SCAN": 3.5, "HSE06": 3.52, "PBEsol": 3.36}, "initial-state_part_in_r²SCAN_eV": 2.67, "final-state_part_in_r²SCAN_eV": 0.83}, {"from": "free H2O's O bonded to 2 H", "eV": {"r²SCAN": 1.77, "HSE06": 1.78, "PBEsol": 1.63}, "initial-state_part_in_r²SCAN_eV": 3.44, "final-state_part_in_r²SCAN_eV": -1.67}], "in_r²SCAN": {"bader_charge_without_and_with_the_hole_e": [-1.44, -0.9], "species'_gain_of_bader_electrons_with_the_hole": 0.21, "correction_for_the_hole's_images_already_included_eV": 2.31}}, {"line": "Si 2p3/2", "atom": "Si2", "which_is": "surface Si bonded to 4 O, and to O of the species", "atoms_like_it_with_itself": 1, "bond_lengths_ang": {"O": [1.67, 1.67, 1.74, 1.79], "species O": [1.81]}, "height_over_the_clean_face's_outermost_heavy_atom_ang": -1.0, "binding_energy_eV": {"r²SCAN": 109.48, "HSE06": 109.54, "PBEsol": 109.22}, "shifts": [{"from": "the substrate's own line", "eV": {"r²SCAN": 0.66, "HSE06": 0.69, "PBEsol": 0.65}, "initial-state_part_in_r²SCAN_eV": 0.68, "final-state_part_in_r²SCAN_eV": -0.02}], "in_r²SCAN": {"bader_charge_without_and_with_the_hole_e": [3.23, 3.38], "correction_for_the_hole's_images_already_included_eV": 2.18}}], "agreement_of_the_functionals": {"shifts_whose_sign_they_agree_on": 3, "shifts_whose_sign_they_disagree_on": 0, "their_mean_span": "0.11 eV, or 6% of the shifts' mean size"}, "clean_face's_top_atoms'_binding_energies_in_r²SCAN_eV": ["O bonded to H and Si, 0.3 Å deep: 538.64", "Si bonded to 4 O, 1.1 Å deep: 109.34", "O bonded to 2 Si, 1.6 Å deep: 537.91"], "structure": {"about": "In Å, with z along the outward normal. The atoms with lines are numbered, and the rest of the species and the slab's nearest atoms follow.", "cell_ang": [[12.048, 0.0, 0.0], [-0.184, 12.041, 0.0], [0.0, 0.0, 21.0]], "atoms": ["O1 0.00 0.00 0.00", "Si2 1.02 -0.86 -1.21", "H -0.90 -0.36 0.02", "H 0.05 1.00 -0.06", "O 0.62 2.49 -0.51", "O 0.53 -0.48 -2.76", "O 2.22 -1.92 -0.72", "O 2.07 0.53 -1.13", "O -0.27 -2.09 -1.12", "H 0.13 3.29 -0.69", "Si 1.93 2.09 -1.46", "Si 2.75 -3.07 -1.78", "Si 1.07 -0.92 -4.20", "Si -0.27 -3.55 -1.79", "O 3.58 -1.97 -2.70", "O 1.34 -3.98 -1.75", "O 1.44 -2.50 -4.14"]}, "run_times": ["the ground state of a slab in VASP, in PBEsol and then r²SCAN and then HSE06, with its answer to a field (98 atoms): 1,046 s on 16 vCPUs (AMD EPYC).", "a core hole of a slab in VASP, in PBEsol and then r²SCAN and then HSE06, 2 runs (98 atoms): 465 to 550 s each on 16 vCPUs (AMD EPYC)."]}